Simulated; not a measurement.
{"formula": "Nb8Ge", "space_group": "Fmmm", "property": "relaxed structure and formation energy", "method": {"name": "r²SCAN", "program": "dft", "known_error": "On alloys and other crystals with few anions or none in our tests, it missed measured formation enthalpies by 0.05 eV per atom and volumes by 1.5% on average. Its competing phases and elements may have used one too. Put on one zero, their energies agreed within 0.13 meV per atom in nine of ten, but about one magnetic run in fifty ended in another state."}, "notes": ["A learned potential took the relaxation's first steps, and DFT finished it. No distortion of lower symmetry was looked for, except any that an order of spins or orbitals brings, so the crystal may be unstable against one.", "The hull is built from a list of measured and predicted phases of these elements, in the same method. Most of those were relaxed by a learned potential and then loosely by DFT, which in a few left the potential's cell as it was.", "In our tests the cohesive energies of 22 transition metals missed by 0.4 eV per atom on average, and a compound carries its elements' errors in proportion.", "The states at the Fermi level are averaged over about 0.1 eV.", "A label such as Nb1 counts that element's sites, in the structure's order.", "The formation energy is relative to bcc Nb and diamond Ge.", "Our list of phases has no other structure of this formula, so none was compared."], "structure": {"cell": {"a": 4.63, "b": 9.849, "c": 13.966}, "sites": [["Nb", "8h", 0, 0.3302, 0], ["Nb", "8i", 0, 0, 0.3376], ["Nb", "16m", 0, 0.1649, 0.1651], ["Ge", "4a", 0, 0, 0]], "relaxed_in": "r²SCAN", "before_relaxation": {"source": "a calculated one from the Alexandria database", "space_group": "Fmmm", "cell": {"a": 4.651, "b": 9.898, "c": 14.062}, "sites": [["Nb", "8h", 0, 0.3307, 0], ["Nb", "8i", 0, 0, 0.3372], ["Nb", "16m", 0, 0.1655, 0.1655], ["Ge", "4a", 0, 0, 0]]}}, "values": {"formation_energy_eV_per_atom": -0.076, "energy_above_hull_meV_per_atom": 95, "cohesive_energy_eV_per_atom": 6.22, "band_gap_eV": 0.0, "states_at_fermi_level_per_eV_per_atom": 0.83, "unenhanced_sommerfeld_coefficient_mJ_per_K2_per_mol_of_atoms": 1.95, "density_g_per_cm3": 8.51, "volume_Å3_per_atom": 17.69, "magnetic_order": "none", "dimensions_of_bonding": 3, "is_polar": false, "nearest_neighbours_Å": {"Nb–Nb": 2.8, "Nb–Ge": 2.82}, "neighbours": {"Nb1": "11 Nb (6 at 2.80 to 2.82 and 5 at 3.27 to 3.34 Å) and 3 Ge (2 at 2.86 and 1 at 3.25 Å)", "Nb2": "12 Nb (8 at 2.82 to 2.91 and 4 at 3.30 to 3.37 Å) and 2 Ge at 3.24 Å", "Nb3": "1 Ge at 2.82 Å and 13 Nb at 2.82 to 3.31 Å", "Ge": "14 Nb (8 at 2.82 to 2.86 and 6 at 3.24 to 3.25 Å)"}, "lowest_mixture_of_other_formulas": [{"formula": "Nb", "share_of_atoms": 0.667}, {"formula": "Nb2Ge", "space_group": "Pnma", "share_of_atoms": 0.333, "formation_energy_eV_per_atom": -0.511, "structure_is_from": "Alexandria"}], "energy_above_that_mixture_meV_per_atom": 95}, "notes_on_the_results": {"notes": ["No lower state came from starting with parallel or opposed spins."]}, "run_times": {"relaxation_and_ground_state": ["The learned potential PET-MAD, first guess at the structure, which DFT may not use (9 atoms): 11 s on 4 vCPUs (Intel Xeon).", "r²SCAN single point, 9 runs: from 7 s (9 atoms, 75 k-points, spin-polarised) to 25 s (18 atoms, 96 k-points, spin-polarised, light settings) on 4 vCPUs, summing to 2.3 min.", "r²SCAN single point, 2 runs (spin-polarised, light settings): 8 s (9 atoms, 192 k-points) and 40 s (18 atoms, 96 k-points) on 16 vCPUs (AMD EPYC).", "r²SCAN relaxation, 2 runs (9 atoms, 5 steps): 8 s (240 k-points) and 16 s (648 k-points) on 16 vCPUs.", "r²SCAN single point with band energies (9 atoms, 324 k-points, bands at 258 k-points): 53 s on 4 vCPUs (Intel Xeon Platinum 8488C).", "Together these used 33 vCPU-minutes."]}}